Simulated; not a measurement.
{"formula": "Au14ZnSn", "space_group": "P4/mmm", "property": "plasma frequency and Fermi velocity", "method": {"name": "r²SCAN", "program": "The DFT code and BoltzTraP2 26.3.1", "known_error": "In our tests on 28 metals, its plasma frequencies missed the measured ones by 13% in the median and were mostly too high, most of all in the magnets Fe and FeSn, at 1.7 and 2.6 times the measured."}, "notes": ["BoltzTraP2 interpolated the bands from 8740 irreducible k-points. The sums over the Fermi surface are at 300 K, without spin–orbit coupling. The plasma frequency is Drude's, unscreened. All electrons are taken to have one mean free path λ, which isn't calculated. Correlations that make electrons heavier are left out."], "structure": {"cell": {"a": 5.853, "c": 8.243}, "sites": [["Au", "1a", 0, 0, 0], ["Au", "1c", 0.5, 0.5, 0], ["Au", "2e", 0, 0.5, 0.5], ["Au", "2f", 0, 0.5, 0], ["Au", "8r", 0.2455, 0.2455, 0.2522], ["Zn", "1b", 0, 0, 0.5], ["Sn", "1d", 0.5, 0.5, 0.5]], "relaxed_in": "r²SCAN", "starting_structure": "a calculated one from the Alexandria database"}, "values": {"plasma_frequency_eV": 6.72, "rms_fermi_velocity_1e5_m_per_s": 10.2, "resistivity_times_mean_free_path_1e-16_ohm_m2": 11.6, "lowest_plasma_frequency_eV": 6.48, "highest_plasma_frequency_eV": 6.85, "resistivity_times_mean_free_path_along_best_axis_1e-16_ohm_m2": 11.2, "resistivity_times_mean_free_path_along_worst_axis_1e-16_ohm_m2": 12.3}, "ground_state": {"method": "r²SCAN", "program": "dft", "energy_above_hull_meV_per_atom": 35, "magnetic_order": "none"}, "notes_on_the_results": {"notes": ["The plasma frequency is 6.85 eV in the ab plane and 6.48 along c, with a root mean square of 6.72. On their own k-mesh, these sums have 0.29 states per eV and atom at the Fermi level.", "The resistivity times λ is 11.2 × 10⁻¹⁶ Ω m² in the ab plane and 12.3 along c, with a harmonic mean of 11.6."]}, "run_times": {"this_property": ["r²SCAN single point with band energies, 34 runs (16 atoms, 150 k-points): from 9 s (bands at 39 k-points) to 1.7 min (bands at 583 k-points) on 16 vCPUs, summing to 29 min.", "BoltzTraP2, band interpolation and Boltzmann transport, 6 runs (16 atoms): from 7 s (8 bands, 39 irreducible k-points) to 83 s (8 bands, 3,128 irreducible k-points) on 4 vCPUs (AMD EPYC), summing to 2.3 min.", "BoltzTraP2, band interpolation and Boltzmann transport (16 atoms, 8 bands, 8,740 irreducible k-points): 6.2 min on 32 vCPUs (Intel Xeon).", "Together these used 11 vCPU-hours."]}}